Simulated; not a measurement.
{"material": "amorphous As₁₇Ge₁₁Si₁₀Se₆₂", "family": "infrared chalcogenide glasses", "design": {"base": "Se", "second": "As", "second_percent": 17, "third": "Si", "third_percent": 10, "fourth": "Ge", "fourth_percent": 11}, "nominal_atomic_percent": {"As": 17.0, "Ge": 11.0, "Se": 62.0, "Si": 10.0}, "method": "One cell of this glass, which learned potentials quenched from the melt and DFT then relaxed. One cell's values scatter about the glass's. The melts were cooled under a load, which was chosen to bring six trial glasses near their measured densities. So fast a quench leaves more disorder than a real glass has, and the composition may really crystallise or unmix. VASP then calculated the cells in r²SCAN+rVV10 at one k-point, without spin. A cell counts as relaxed if no force is over 0.15 eV/Å. A learned potential proposes how the ions follow a strain or a field, and directions in which it slides are pinned. That can leave one cell's modulus a fifth too high. The moduli are Voigt's averages, an upper bound. Neighbours are counted within 0.4 Å of the sum of their covalent radii but not across four-membered rings, and their means are over the atoms. The mean bond length averages each kind of bond's median. The formation energy is from the elements' crystals and molecules, whose runs had their own cutoff and k-meshes, with no correction. The electrons' responses are plain r²SCAN's. The spectrum is of independent electrons on a finer mesh, with the empty bands raised by HSE06's shift. Tauc's line is fitted where α is 100,000 to 400,000 per cm. The index is at 1550 nm, from that spectrum alone. The index leaves out the defects' absorption, below the Tauc gap or under 0.25 eV in r²SCAN. A nearly gapless cell's index can be a fifth from the others'.", "check_against_measurements": {"summary": "Against measurements on chalcogenide films and glasses, this method's mean error, and its root-mean-square error in a change, were: density 3% low and 4% (32 cases, and 1 with no value); Young's modulus 14% low and 20% (32 cases); index 7% high and 11% (18 cases); dielectric constant κ 4% high and 24% (8 cases, and 2 with no value); Tauc gap 22% low and 29% (27 cases). Over amorphous materials of all sorts, they were 1% high and 2% for 50 bond lengths, and 1% high and 13% for 53 coordination numbers. Between like materials the Tauc gap did no better than predicting no change. There were too few cases to judge dielectric constant κ. No formation energy or thermal conductivity was compared.", "properties": {"density": {"bar": "met", "least_change_taken_as_resolved": "10%"}, "Young's modulus": {"bar": "missed, with an error in a change of 20%, against a bar of 13% and 44% for predicting no change", "least_change_taken_as_resolved": "22%"}, "refractive index": {"bar": "missed, with an error in a change of 11%, against a bar of 3.5% and 22% for predicting no change", "least_change_taken_as_resolved": "13%"}, "mean bond length": {"bar": "missed, with an error in a change of 2.7% among films, against a bar of 2% and 22% for predicting no change", "least_change_taken_as_resolved": "4%"}, "mean coordination number": {"bar": "missed, with an error in a change of 13% (15% among films), against a bar of 10% and 69% for predicting no change", "least_change_taken_as_resolved": "17%"}}, "failed": {"Tauc gap, between like materials": "an error in a change of 29%, against a bar of 9% and 24% for predicting no change"}}, "atoms_in_the_cell": {"As": 18, "Ge": 11, "Se": 63, "Si": 10}, "density_g_per_cm3": 3.82, "youngs_modulus_gpa": 10.755, "mean_coordination": 2.588, "mean_bond_length_angstrom": 2.371, "formation_energy_ev_per_atom": -0.21, "static_dielectric_constant": 6.987, "refractive_index": 2.348, "tauc_gap_ev": 2.059, "bulk_modulus_gpa": 11.581, "shear_modulus_gpa": 3.998, "electronic_dielectric_constant": 5.462, "hse06_gap_between_levels_at_gamma_ev": 2.266, "failures": [], "structure_from_the_learned_potential": {"cubic_cell_side_angstrom": 14.727, "positions_angstrom": {"As": [[8.195, 6.516, 5.007], [2.731, 2.785, 1.366], [7.158, 4.582, 3.922], [1.432, 0.034, 2.491], [2.688, 10.758, 10.076], [13.609, 6.138, 7.324], [12.209, 5.471, 4.427], [1.027, 0.144, 12.245], [8.171, 0.826, 0.024], [1.679, 7.552, 9.115], [4.573, 7.584, 10.838], [4.295, 5.787, 12.596], [8.518, 3.009, 13.646], [14.276, 13.817, 6.412], [5.923, 0.492, 7.207], [3.571, 11.023, 2.357], [9.068, 3.388, 10.411], [9.012, 4.069, 1.118]], "Ge": [[1.238, 11.508, 5.139], [9.482, 13.049, 5.794], [5.227, 3.918, 5.371], [8.919, 6.902, 8.502], [13.225, 5.745, 12.937], [4.111, 6.58, 3.555], [3.717, 2.388, 12.298], [3.709, 14.193, 10.063], [0.455, 11.645, 0.228], [6.22, 6.954, 6.38], [12.564, 4.721, 0.997]], "Se": [[5.374, 5.006, 7.468], [8.8, 5.829, 10.608], [13.903, 5.615, 2.703], [7.04, 8.343, 8.071], [14.657, 11.521, 12.654], [8.452, 13.49, 3.721], [13.347, 0.271, 11.972], [7.679, 2.237, 1.943], [5.055, 1.553, 5.239], [1.302, 6.162, 7.193], [14.05, 3.861, 14.071], [1.233, 9.166, 4.823], [4.777, 4.064, 10.963], [12.909, 7.522, 5.469], [4.713, 12.074, 9.629], [4.502, 0.142, 12.206], [14.371, 8.901, 9.169], [6.426, 5.86, 13.71], [3.278, 12.383, 4.301], [6.078, 6.009, 2.351], [7.695, 12.239, 14.663], [9.428, 14.529, 10.157], [10.854, 0.127, 6.546], [14.034, 12.597, 4.326], [11.411, 6.31, 14.379], [3.185, 4.555, 4.331], [1.414, 2.501, 11.778], [1.337, 14.063, 9.995], [11.078, 3.138, 1.947], [3.171, 9.229, 11.904], [10.481, 2.942, 12.316], [9.338, 5.342, 6.752], [10.774, 8.363, 8.192], [7.676, 2.119, 7.593], [11.652, 11.768, 8.796], [12.724, 5.652, 10.613], [2.731, 12.226, 0.467], [4.107, 1.269, 8.572], [11.768, 9.164, 11.733], [7.691, 9.894, 3.03], [3.036, 9.323, 8.16], [2.583, 7.347, 1.89], [0.984, 12.099, 7.391], [14.631, 9.684, 1.423], [0.887, 1.402, 0.568], [10.982, 12.346, 12.828], [0.067, 7.527, 12.746], [10.831, 2.909, 8.795], [13.404, 4.108, 6.029], [7.97, 12.414, 7.472], [10.609, 11.056, 5.185], [13.627, 13.404, 0.721], [4.527, 8.189, 5.251], [6.67, 8.584, 11.339], [5.486, 9.367, 0.163], [8.87, 8.629, 14.309], [3.685, 0.863, 2.414], [0.392, 1.619, 4.02], [10.872, 11.188, 1.594], [8.776, 10.845, 10.564], [4.491, 2.993, 14.443], [1.332, 0.661, 5.933], [10.362, 0.088, 0.717]], "Si": [[9.95, 12.658, 0.121], [13.101, 13.124, 13.233], [6.803, 8.078, 13.531], [9.372, 11.424, 3.31], [7.563, 10.089, 0.76], [9.591, 1.056, 8.232], [10.741, 9.916, 9.845], [9.499, 12.481, 9.166], [13.438, 7.819, 10.93], [1.805, 9.363, 2.642]]}}, "structure_relaxed_by_dft": {"cubic_cell_side_angstrom": 14.764, "positions_angstrom": {"As": [[8.178, 6.519, 4.972], [2.693, 2.769, 1.402], [7.129, 4.58, 3.898], [1.477, 14.735, 2.432], [2.718, 10.794, 10.121], [13.773, 6.081, 7.41], [12.354, 5.299, 4.487], [0.997, 0.181, 12.291], [8.203, 0.846, 14.74], [1.779, 7.561, 9.147], [4.645, 7.635, 10.812], [4.337, 5.869, 12.616], [8.464, 3.039, 13.654], [14.408, 13.952, 6.573], [5.888, 0.46, 7.232], [3.57, 11.047, 2.357], [9.055, 3.384, 10.458], [8.973, 4.096, 1.099]], "Ge": [[1.218, 11.616, 5.161], [9.508, 13.103, 5.838], [5.205, 3.897, 5.372], [8.939, 6.869, 8.486], [13.217, 5.787, 12.98], [4.081, 6.588, 3.585], [3.647, 2.445, 12.31], [3.684, 14.237, 10.132], [0.44, 11.663, 0.241], [6.229, 6.925, 6.382], [12.589, 4.663, 1.008]], "Se": [[5.383, 4.969, 7.474], [8.677, 5.811, 10.59], [14.032, 5.331, 2.742], [7.091, 8.341, 8.046], [14.682, 11.568, 12.697], [8.469, 13.546, 3.763], [13.341, 0.263, 12.036], [7.607, 2.245, 1.871], [5.036, 1.523, 5.251], [1.431, 6.161, 7.227], [14.026, 3.851, 14.048], [1.228, 9.271, 4.861], [4.737, 4.117, 10.984], [12.994, 7.368, 5.515], [4.735, 12.139, 9.72], [4.441, 0.2, 12.282], [14.449, 8.827, 9.124], [6.501, 5.935, 13.686], [3.227, 12.504, 4.227], [6.01, 5.99, 2.328], [7.725, 12.335, 0.0], [9.581, 14.564, 10.195], [10.923, 0.113, 6.578], [14.017, 12.757, 4.487], [11.504, 6.391, 14.538], [3.154, 4.548, 4.364], [1.375, 2.509, 11.685], [1.323, 14.03, 10.07], [11.036, 3.141, 1.93], [3.204, 9.229, 11.915], [10.469, 3.03, 12.388], [9.317, 5.314, 6.722], [10.818, 8.324, 8.201], [7.695, 2.044, 7.567], [11.688, 11.766, 8.738], [12.663, 5.677, 10.657], [2.736, 12.171, 0.408], [4.102, 1.268, 8.626], [11.864, 9.24, 11.707], [7.716, 9.923, 3.013], [3.091, 9.393, 8.196], [2.55, 7.378, 1.933], [1.079, 12.168, 7.443], [14.655, 9.709, 1.448], [0.836, 1.428, 0.58], [11.004, 12.353, 12.914], [0.076, 7.522, 12.712], [10.8, 2.942, 8.814], [13.564, 4.02, 6.148], [7.984, 12.534, 7.539], [10.549, 11.05, 5.252], [13.654, 13.419, 0.763], [4.52, 8.185, 5.293], [6.714, 8.678, 11.33], [5.526, 9.419, 0.141], [8.923, 8.742, 14.295], [3.746, 0.778, 2.246], [0.534, 1.601, 3.994], [10.91, 11.283, 1.666], [8.845, 10.868, 10.568], [4.334, 3.201, 14.438], [1.448, 0.704, 5.948], [10.395, 0.134, 0.713]], "Si": [[9.987, 12.727, 0.168], [13.117, 13.154, 13.305], [6.858, 8.161, 13.524], [9.37, 11.47, 3.348], [7.595, 10.155, 0.747], [9.632, 1.036, 8.25], [10.793, 9.915, 9.821], [9.571, 12.52, 9.193], [13.469, 7.815, 10.911], [1.793, 9.407, 2.672]]}}, "run_times": ["melt and quench on a learned NEP in LAMMPS, and an anneal on PET-MAD-S 1.6, 6 runs (98 to 102 atoms): 721 to 1,722 s each on 4 vCPUs (AMD EPYC, Intel Xeon).", "r²SCAN+rVV10 relaxation in VASP, 6 runs (98 to 102 atoms): 366 to 1,539 s each on 16 vCPUs (AMD EPYC, Intel Xeon).", "r²SCAN response to a field in VASP, 4 runs (98 to 102 atoms): 1,099 to 1,955 s each on 16 vCPUs (AMD EPYC, Intel Xeon).", "r²SCAN+rVV10 force constants in VASP, 4 runs (98 to 102 atoms): 401 to 888 s each on 16 vCPUs (AMD EPYC, Intel Xeon).", "r²SCAN+rVV10 elastic constants in VASP, 6 runs (98 to 102 atoms): 977 to 1,272 s each on 16 vCPUs (AMD EPYC, Intel Xeon).", "HSE06 levels in VASP, 4 runs (98 to 102 atoms): 158 to 225 s each on 16 vCPUs (AMD EPYC, Intel Xeon).", "r²SCAN optical spectrum in VASP, 4 runs (98 to 102 atoms): 585 to 1,016 s each on 16 vCPUs (AMD EPYC, Intel Xeon)."]}